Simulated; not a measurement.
{"formula": "Tb(OH)3", "space_group": "P6_3/m", "property": "infrared spectrum", "method": {"name": "r²SCAN, from the harmonic vibrations at Γ and the Born charges", "program": "our DFT code", "known_error": "In our tests of r²SCAN on 200 measured infrared and Raman lines of 41 crystals, half of the frequencies were within 1.6% and nine in ten within 7%, soft ones worst, but no intensity was compared with a measurement; none of those tests used our PAW files with 4f in the core."}, "notes": ["By symmetry, the optical modes are 4Ag + 2E1g + 5E2g, seen in Raman spectra alone; 2Au + 4E1u, seen in infrared spectra alone; and 3Bg + 4Bu + 2E2u, seen in neither.", "Only a few kinds of bond are examined in naming a mode's motion, so it may also stretch others.", "The lines are at their harmonic, transverse frequencies. Stability away from Γ wasn't calculated. Intensities are areas, averaged over directions and for a mole of the formula as it's written. A relative one has the largest as 100, and is null where symmetry forbids the line. Brackets give the direction of the field that is absorbed. Only the main shares of the kinetic energy are given.", "Harmonic stretches of bonds to H lie several per cent above the real ones.", "The remaining notes are on the crystal's structure and ground state.", "Tb is calculated as trivalent, with its 4f electrons held in the core, so their moment and levels are left out. Its PAW file is pslibrary's, regenerated with an added f projector that was set by agreement with VASP.", "Tb's filled 4f level can really lie above the anions' bands, and narrow the gap greatly.", "The gap in r²SCAN is usually too narrow, unless a real 4f level lies inside it."], "caution": "Some of these results are doubtful; see the notes after them.", "values": {"infrared_active_lines": 6, "strongest_line_cm-1": 146, "its_intensity_km_per_mol": 1317, "total_intensity_km_per_mol": 2975, "highest_polar_longitudinal_frequency_cm-1": 3804, "lines": [{"frequency_cm-1": 117, "symmetry": "Bg", "relative_intensity": null, "raman_active": false, "kinetic_energy": "Tb 97%"}, {"frequency_cm-1": 138, "symmetry": "E2g", "relative_intensity": null, "raman_active": true, "kinetic_energy": "Tb 95%"}, {"frequency_cm-1": 146, "symmetry": "Au (∥ c)", "relative_intensity": 100, "raman_active": false, "kinetic_energy": "O 49%, H 42%", "motion": "turns OH groups"}, {"frequency_cm-1": 206, "symmetry": "Bu", "relative_intensity": null, "raman_active": false, "kinetic_energy": "O 94%", "motion": "shifts OH groups"}, {"frequency_cm-1": 240, "symmetry": "E1g", "relative_intensity": null, "raman_active": true, "kinetic_energy": "O 90%", "motion": "shifts OH groups"}, {"frequency_cm-1": 279, "symmetry": "E1u (⊥ c)", "relative_intensity": 47, "raman_active": false, "kinetic_energy": "O 74%, Tb 22%", "motion": "shifts OH groups"}, {"frequency_cm-1": 287, "symmetry": "E2u", "relative_intensity": null, "raman_active": false, "kinetic_energy": "O 94%", "motion": "shifts OH groups"}, {"frequency_cm-1": 290, "symmetry": "E2g", "relative_intensity": null, "raman_active": true, "kinetic_energy": "O 91%", "motion": "shifts OH groups"}, {"frequency_cm-1": 297, "symmetry": "Au (∥ c)", "relative_intensity": 0, "raman_active": false, "kinetic_energy": "H 57%, O 28%, Tb 16%"}, {"frequency_cm-1": 324, "symmetry": "Ag", "relative_intensity": null, "raman_active": true, "kinetic_energy": "O 95%", "motion": "shifts OH groups"}, {"frequency_cm-1": 343, "symmetry": "Bg", "relative_intensity": null, "raman_active": false, "kinetic_energy": "O 95%", "motion": "shifts OH groups"}, {"frequency_cm-1": 355, "symmetry": "E1u (⊥ c)", "relative_intensity": 9, "raman_active": false, "kinetic_energy": "O 87%", "motion": "shifts OH groups"}, {"frequency_cm-1": 397, "symmetry": "E2g", "relative_intensity": null, "raman_active": true, "kinetic_energy": "O 87%", "motion": "shifts OH groups"}, {"frequency_cm-1": 413, "symmetry": "Ag", "relative_intensity": null, "raman_active": true, "kinetic_energy": "O 96%", "motion": "shifts OH groups"}, {"frequency_cm-1": 471, "symmetry": "E1g", "relative_intensity": null, "raman_active": true, "kinetic_energy": "H 90%", "motion": "turns OH groups"}, {"frequency_cm-1": 476, "symmetry": "Bu", "relative_intensity": null, "raman_active": false, "kinetic_energy": "O 92%", "motion": "shifts OH groups"}, {"frequency_cm-1": 631, "symmetry": "E2u", "relative_intensity": null, "raman_active": false, "kinetic_energy": "H 94%", "motion": "turns OH groups"}, {"frequency_cm-1": 695, "symmetry": "Bu", "relative_intensity": null, "raman_active": false, "kinetic_energy": "H 92%", "motion": "turns OH groups"}, {"frequency_cm-1": 710, "symmetry": "E1u (⊥ c)", "relative_intensity": 44, "raman_active": false, "kinetic_energy": "H 89%", "motion": "turns OH groups"}, {"frequency_cm-1": 734, "symmetry": "Ag", "relative_intensity": null, "raman_active": true, "kinetic_energy": "H 97%", "motion": "turns OH groups"}, {"frequency_cm-1": 739, "symmetry": "E2g", "relative_intensity": null, "raman_active": true, "kinetic_energy": "H 86%", "motion": "turns OH groups"}, {"frequency_cm-1": 775, "symmetry": "Bg", "relative_intensity": null, "raman_active": false, "kinetic_energy": "H 98%", "motion": "turns OH groups"}, {"frequency_cm-1": 3788, "symmetry": "Ag", "relative_intensity": null, "raman_active": true, "kinetic_energy": "H 94%", "motion": "stretches O–H"}, {"frequency_cm-1": 3798, "symmetry": "E2g", "relative_intensity": null, "raman_active": true, "kinetic_energy": "H 94%", "motion": "stretches O–H"}, {"frequency_cm-1": 3798, "symmetry": "E1u (⊥ c)", "relative_intensity": 25, "raman_active": false, "kinetic_energy": "H 94%", "motion": "stretches O–H"}, {"frequency_cm-1": 3799, "symmetry": "Bu", "relative_intensity": null, "raman_active": false, "kinetic_energy": "H 94%", "motion": "stretches O–H"}]}, "structure": {"cell": {"a": 6.28, "c": 3.556}, "sites": [["Tb", "2c", "1/3", "2/3", 0.25], ["O", "6h", 0.3951, 0.0834, 0.25], ["H", "6h", 0.2761, 0.1373, 0.25]], "relaxed_in": "r²SCAN", "starting_structure": "a measured one from the Crystallography Open Database"}, "ground_state": {"method": "r²SCAN", "program": "our DFT code", "energy_above_hull_meV_per_atom": 0, "magnetic_order_without_4f_moments": "none"}, "notes_on_the_results": {"notes": ["The Born charges, as means over directions and each element's atoms, are 3.61 for Tb, −1.57 for O and 0.37 for H. A line's dipole needn't follow from the mean Born charges, since their principal values run from −1.85 to −1.09 for O.", "The polar mode at 146 cm⁻¹ is so soft that a small error in the forces would move it far.", "The remaining notes are on the crystal's structure and ground state.", "Only estimates put some other structures of this formula higher, so one may still be lower. They rest partly on stored DFT results in VASP's r²SCAN, shifted by a fit to the scale of our DFT code's r²SCAN, and partly on a structure that a learned potential relaxed, and DFT didn't."]}, "run_times": {"this_property": ["Our DFT code, r²SCAN DFPT Γ-point phonons, permittivity and Born charges with their ground state (14 atoms, 112 k-points): 1.7 min on 16 vCPUs (Intel Xeon)."]}}